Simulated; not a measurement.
{"series": "Competing phases: rutile TiO₂ with 1 Al for Ti in 8 formula units, made neutral, in the lowest arrangement found, stress-free", "what_changes": "what makes it neutral", "about": "These values are gathered from the members' own records, and the series may have further members that aren't given here. A pair of members is compared in the methods that have both. The methods disagree on it if two put it in opposite orders, each by more than any stated margin, and it's otherwise too close to tell if one is within that margin. Signs are counted likewise. A percentage is null where the mean size is within the margin. Agreement between methods doesn't show that they're right.", "quantities": [{"quantity": "the anatase phase's energy over the rutile one's, in meV per formula unit", "methods_and_checks": ["DFT in VASP at 0 K, in small ordered cells, from structures that the learned potential PET-MAD proposed. Each functional has its own relaxations, but for HSE06, which is on the r²SCAN+rVV10 structures. Of the checks against measurements that bear on such cells, r²SCAN+rVV10 passed none and missed 1, as the members' records say. A doped cell is one arrangement in one shape of cell, either of which can decide the sign of a change. Every method here puts undoped anatase, brookite and α-PbO₂-type TiO₂ below rutile, though all three are measured to lie above it."], "members": [{"member": "1 Cl for O", "note": "The rutile cell ends in another form in PBEsol than in r²SCAN+rVV10 and the LDA, so their values are for different structures, in which some distances differ by about 1.1 Å or more, even at one volume. HSE06's energy for the rutile cell isn't for the form that r²SCAN+rVV10 kept, but for another of that functional's relaxed forms, which HSE06 puts 5 meV per formula unit lower.", "r²SCAN+rVV10": 56.2, "PBEsol": 5.3, "LDA": 31.1, "HSE06": -12.3}, {"member": "1 F for O", "r²SCAN+rVV10": 28.5, "PBEsol": -26.0, "LDA": 1.1, "HSE06": -50.2}, {"member": "1 P for Ti", "note": "As the cell repeats, its added P and Al atoms form endless sheets of sites under 4.7 Å apart.", "r²SCAN+rVV10": -1.5, "PBEsol": -47.7, "LDA": -14.5, "HSE06": -82.3}, {"member": "1 Sb for Ti", "r²SCAN+rVV10": 53.5, "PBEsol": -7.5, "LDA": 22.5, "HSE06": -29.7}, {"member": "1 Ta for Ti", "note": "As the cell repeats, its added Al and Ta atoms form endless rows of sites under 4.7 Å apart.", "r²SCAN+rVV10": -2.0, "PBEsol": -57.7, "LDA": -30.2, "HSE06": -88.0}, {"member": "1 V for Ti", "r²SCAN+rVV10": 31.0, "PBEsol": -21.8, "LDA": -1.8, "HSE06": -43.6}, {"member": "1 interstitial H", "r²SCAN+rVV10": 19.9, "PBEsol": -31.1, "LDA": -3.0, "HSE06": -58.6}, {"member": "1 interstitial Li", "r²SCAN+rVV10": -51.9, "PBEsol": -99.8, "LDA": -77.1, "HSE06": -129.6}], "agreement": {"margin": 1.5, "all methods": {"on_each_member's_sign": {"agree": 2, "disagree": 5, "too_close_to_tell": 1}, "on_each_pair's_order": {"agree": 25, "disagree": 1, "too_close_to_tell": 2}}, "PBEsol against r²SCAN+rVV10": {"on_each_member's_sign": {"agree": 3, "disagree": 4, "too_close_to_tell": 1}, "on_each_pair's_order": {"agree": 27, "disagree": 0, "too_close_to_tell": 1}, "mean_difference": -52.5, "mean_absolute_difference_as_percent_of_the_mean_size": 171.8, "mean_absolute_difference_in_changes_between_members_as_percent_of_their_mean_size": 13.6}, "LDA against r²SCAN+rVV10": {"on_each_member's_sign": {"agree": 4, "disagree": 2, "too_close_to_tell": 2}, "on_each_pair's_order": {"agree": 25, "disagree": 1, "too_close_to_tell": 2}, "mean_difference": -25.7, "mean_absolute_difference_as_percent_of_the_mean_size": 84.1, "mean_absolute_difference_in_changes_between_members_as_percent_of_their_mean_size": 16.7}, "HSE06 against r²SCAN+rVV10": {"on_each_member's_sign": {"agree": 2, "disagree": 5, "too_close_to_tell": 1}, "on_each_pair's_order": {"agree": 27, "disagree": 0, "too_close_to_tell": 1}, "mean_difference": -78.5, "mean_absolute_difference_as_percent_of_the_mean_size": 256.9, "mean_absolute_difference_in_changes_between_members_as_percent_of_their_mean_size": 15.3}}}, {"quantity": "the α-PbO₂-type phase's energy over the rutile one's, in meV per formula unit", "methods_and_checks": ["DFT in VASP at 0 K, in small ordered cells, from structures that the learned potential PET-MAD proposed. Each functional has its own relaxations, but for HSE06, which is on the r²SCAN+rVV10 structures. Of the checks against measurements that bear on such cells, r²SCAN+rVV10 passed none and missed 1, as the members' records say. A doped cell is one arrangement in one shape of cell, either of which can decide the sign of a change. Every method here puts undoped anatase, brookite and α-PbO₂-type TiO₂ below rutile, though all three are measured to lie above it."], "members": [{"member": "1 Cl for O", "note": "The rutile cell ends in another form in PBEsol than in r²SCAN+rVV10 and the LDA, so their values are for different structures, in which some distances differ by about 1.1 Å or more, even at one volume. HSE06's energy for the rutile cell isn't for the form that r²SCAN+rVV10 kept, but for another of that functional's relaxed forms, which HSE06 puts 5 meV per formula unit lower.", "r²SCAN+rVV10": -4.9, "PBEsol": -1.8, "LDA": -8.2, "HSE06": 17.9}, {"member": "1 F for O", "r²SCAN+rVV10": -11.3, "PBEsol": -6.0, "LDA": -14.3, "HSE06": 11.1}, {"member": "1 P for Ti", "note": "As the cell repeats, its added P and Al atoms form endless sheets of sites under 4.7 Å apart.", "r²SCAN+rVV10": -16.5, "PBEsol": -29.9, "LDA": -73.1, "HSE06": 28.0}, {"member": "1 Sb for Ti", "r²SCAN+rVV10": -5.2, "PBEsol": -3.2, "LDA": -12.7, "HSE06": 15.8}, {"member": "1 Ta for Ti", "note": "As the cell repeats, its added Al and Ta atoms form endless rows of sites under 4.7 Å apart.", "r²SCAN+rVV10": -28.2, "PBEsol": -23.5, "LDA": -32.3, "HSE06": -9.4}, {"member": "1 V for Ti", "r²SCAN+rVV10": -30.5, "PBEsol": -24.3, "LDA": -36.8, "HSE06": -4.1}], "agreement": {"margin": 1.5, "all methods": {"on_each_member's_sign": {"agree": 2, "disagree": 4}, "on_each_pair's_order": {"agree": 8, "disagree": 6, "too_close_to_tell": 1}}, "PBEsol against r²SCAN+rVV10": {"on_each_member's_sign": {"agree": 6, "disagree": 0}, "on_each_pair's_order": {"agree": 11, "disagree": 2, "too_close_to_tell": 2}, "mean_difference": 1.32, "mean_absolute_difference_as_percent_of_the_mean_size": 35.9, "mean_absolute_difference_in_changes_between_members_as_percent_of_their_mean_size": 54.2}, "LDA against r²SCAN+rVV10": {"on_each_member's_sign": {"agree": 6, "disagree": 0}, "on_each_pair's_order": {"agree": 12, "disagree": 2, "too_close_to_tell": 1}, "mean_difference": -13.5, "mean_absolute_difference_as_percent_of_the_mean_size": 83.6, "mean_absolute_difference_in_changes_between_members_as_percent_of_their_mean_size": 139.9}, "HSE06 against r²SCAN+rVV10": {"on_each_member's_sign": {"agree": 2, "disagree": 4}, "on_each_pair's_order": {"agree": 10, "disagree": 4, "too_close_to_tell": 1}, "mean_difference": 26.0, "mean_absolute_difference_as_percent_of_the_mean_size": 161.4, "mean_absolute_difference_in_changes_between_members_as_percent_of_their_mean_size": 71.8}}}, {"quantity": "the brookite phase's energy over the rutile one's, in meV per formula unit", "methods_and_checks": ["DFT in VASP at 0 K, in small ordered cells, from structures that the learned potential PET-MAD proposed. Each functional has its own relaxations, but for HSE06, which is on the r²SCAN+rVV10 structures. Of the checks against measurements that bear on such cells, r²SCAN+rVV10 passed none and missed 1, as the members' records say. A doped cell is one arrangement in one shape of cell, either of which can decide the sign of a change. Every method here puts undoped anatase, brookite and α-PbO₂-type TiO₂ below rutile, though all three are measured to lie above it."], "members": [{"member": "1 Cl for O", "note": "The rutile cell ends in another form in PBEsol than in r²SCAN+rVV10 and the LDA, so their values are for different structures, in which some distances differ by about 1.1 Å or more, even at one volume. HSE06's energy for the rutile cell isn't for the form that r²SCAN+rVV10 kept, but for another of that functional's relaxed forms, which HSE06 puts 5 meV per formula unit lower.", "r²SCAN+rVV10": -18.2, "PBEsol": -37.0, "LDA": -28.9, "HSE06": -35.2}, {"member": "1 F for O", "r²SCAN+rVV10": -8.9, "PBEsol": -29.2, "LDA": -21.7, "HSE06": -28.1}, {"member": "1 P for Ti", "note": "As the cell repeats, its added P and Al atoms form endless sheets of sites under 4.7 Å apart. The brookite cell is partly rebuilt, since its framework has 1 bond that the ideal phase lacks.", "r²SCAN+rVV10": -51.0, "PBEsol": -63.7, "LDA": -65.0, "HSE06": -62.2}, {"member": "1 Sb for Ti", "r²SCAN+rVV10": 30.2, "PBEsol": 5.3, "LDA": 16.6, "HSE06": 7.6}, {"member": "1 Ta for Ti", "note": "As the cell repeats, its added Al and Ta atoms form endless rows of sites under 4.7 Å apart.", "r²SCAN+rVV10": -13.7, "PBEsol": -36.9, "LDA": -28.1, "HSE06": -38.2}, {"member": "1 V for Ti", "r²SCAN+rVV10": -4.4, "PBEsol": -24.3, "LDA": -22.5, "HSE06": -19.4}], "agreement": {"margin": 1.5, "all methods": {"on_each_member's_sign": {"agree": 6, "disagree": 0}, "on_each_pair's_order": {"agree": 13, "disagree": 1, "too_close_to_tell": 1}}, "PBEsol against r²SCAN+rVV10": {"on_each_member's_sign": {"agree": 6, "disagree": 0}, "on_each_pair's_order": {"agree": 14, "disagree": 0, "too_close_to_tell": 1}, "mean_difference": -20.0, "mean_absolute_difference_as_percent_of_the_mean_size": 94.8, "mean_absolute_difference_in_changes_between_members_as_percent_of_their_mean_size": 16.5}, "LDA against r²SCAN+rVV10": {"on_each_member's_sign": {"agree": 6, "disagree": 0}, "on_each_pair's_order": {"agree": 13, "disagree": 0, "too_close_to_tell": 2}, "mean_difference": -13.9, "mean_absolute_difference_as_percent_of_the_mean_size": 66.1, "mean_absolute_difference_in_changes_between_members_as_percent_of_their_mean_size": 9.3}, "HSE06 against r²SCAN+rVV10": {"on_each_member's_sign": {"agree": 6, "disagree": 0}, "on_each_pair's_order": {"agree": 14, "disagree": 1}, "mean_difference": -18.3, "mean_absolute_difference_as_percent_of_the_mean_size": 86.6, "mean_absolute_difference_in_changes_between_members_as_percent_of_their_mean_size": 20.2}}}]}